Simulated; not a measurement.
{"step": "SiCl3F* → SiCl2F* + Cl*", "face": "CoSi₂(110)", "about": "Part of a network of reactions for the thermal atomic layer deposition of CoSi2 on itself. The slab was cut from the crystal at rev-vdW-DF2's lattice (a = 5.349 Å), and is 7.6 Å thick, with its lowest 60% of atoms held and Co and Si outermost. In rev-vdW-DF2 its surface energy is 16% above that of the lowest face that was tried, (111), at chemical potentials midway between those of the film's equilibria with its two neighbouring solids. In rev-vdW-DF2's tests of this slab with Cl, CO and an adatom, a finer k-mesh than the energies' moved an energy of adsorption by up to 0.03 eV (1.8%), a wider cell (where the site was the same) by 0.02 eV (1.3%), and more held layers by 0.03 eV (1.8%), where the percentages are of those energies' mean size.", "method": "Plane-wave PAW DFT in our DFT code. rev-vdW-DF2 made the structures and vibrations, from starts that learned potentials proposed, and r²SCAN+rVV10, optB88-vdW and RPBE are single points on those structures. optB88-vdW is close kin to rev-vdW-DF2, so their agreement shows little, and RPBE has no dispersion, so it binds large fragments too weakly. A star marks what is adsorbed. Each fragment is alone in its cell on a clean face, where a film that grows is crowded and rough. Energies are electronic, with no zero-point energy unless they say so. The slab is Co30Si60, with its lowest 54 atoms held, in a cell of 1.21 nm² by 27.5 Å, with a dipole correction. Its k-mesh is 2×2 shifted for structures and 3×3 shifted for energies, which are extrapolated from a Gaussian smearing of 0.2 eV. Each energy had a search for lower electronic states. rev-vdW-DF2's also tested for a magnet, and the other methods have spin only where it found one. Wavenumbers are with the slab held still, so by the reduced mass the stretch of a bond to one of its atoms is too low, by up to about half where that atom is much the lighter. Reactants and products are each at their lowest found, and apart, from runs that aren't among those timed here. For a metal complex that any cycle doses, a whole silane, H2, O2, O3 and N2O, that is only among the forms in which it lands from the gas. Free molecules and solids were relaxed in rev-vdW-DF2 too, in cells and meshes of their own, and each method has one cutoff for them and the slab. Atoms count as bonded within 1.22 times the sum of their covalent radii plus 0.1 Å, and hollows of different stacking aren't told apart.", "search": "The learned potential PET-MAD began 18 scans and 40 guesses with the bonds half made, and refined the lowest, which it also tried at 24 other places. Another learned potential climbed from 32 copies of the lowest tops. DFT tried 3 of the lowest paths, and a lower one may exist. Moves between sites and conformers are taken to be faster than the step. One calculator jumped between all these structures, which is the likely cause of any warning on its trajectory's energy.", "known_errors": ["Against 15 barriers of small molecules on Ru, Rh, Ir and NiAl, derived from measurements (three are those of functionals that match molecular beams, one of them RPBE), the mean absolute error was 0.41 eV (46% of the mean size) in rev-vdW-DF2, 0.50 (55%) in r²SCAN+rVV10, 0.35 (39%) in optB88-vdW and 0.16 (18%) in RPBE. On average rev-vdW-DF2 put the 7 from the gas 0.56 eV (77%) too low, the 5 splittings on the surface 0.29 eV (31%) too low and the 3 recombinations 0.28 eV (22%) too high. In rev-vdW-DF2, 29 differences between them of over 0.2 eV (0.87 on average) were 58% off, and 86% had the right sign. So rev-vdW-DF2 missed our pass mark (0.2 eV and 25%, with differences under 50% off and 85% right in sign). RPBE met it. Trends between faces are barely tested. No measured case had a halogen, a precursor or a large ligand, or was on Mo or a silicide.", "A random 162 steps were searched again on PET-MAD alone, about three times as hard and from another seed. In rev-vdW-DF2 its top was over 0.1 eV lower (about 14% of a typical barrier) in 24, and that much higher in 11. Only 10 of the lower ones were converged saddles that lead to the products, and those were at most 0.5 eV lower.", "As a test of the program alone, VASP made r²SCAN+rVV10 single points on the same structures for 1099 steps of smaller fragments without spin. Its barriers differed from our DFT code's by a mean 0.004 eV (0.6% of their mean size), and by at most 0.03."], "outcome": "The top is a saddle that was converged on DFT's forces, with a negative curvature along its mode. DFT relaxations from its two sides gave the structures before and after it. Those could stop at 0.05 eV/Å, so either may be a shelf and no true minimum.", "top_above_the_reactants_eV": {"rev-vdW-DF2": 0.47, "r²SCAN+rVV10": 0.53, "optB88-vdW": 0.53, "RPBE": 0.76, "range": "0.29 eV, 51% of their mean size (0.06 eV without RPBE)"}, "top_above_the_free_molecule_eV": {"rev-vdW-DF2": 0.07, "r²SCAN+rVV10": 0.05, "optB88-vdW": 0.01, "RPBE": 0.99, "range": "0.98 eV, 350% of their mean size (0.06 eV without RPBE)", "signs": "too near zero to tell"}, "reaction_energy_eV": {"rev-vdW-DF2": -0.91, "r²SCAN+rVV10": -1.02, "optB88-vdW": -0.8, "RPBE": -0.47, "range": "0.55 eV, 69% of their mean size (0.22 eV without RPBE)", "signs": "agree"}, "rates": {"about": "By transition-state theory, at kT/h over the highest in free energy of the top and the two sides, with no tunnelling, diffusion or count of equivalent paths. Where two fragments meet, a constant is per site, and is to be multiplied by both coverages. The adsorbate's atoms vibrate harmonically on a rigid slab, with imaginary modes and those under 50 cm⁻¹ raised to that, which understates the entropy of what is loosely bound.", "°C": [200, 300, 400], "forward": {"rev-vdW-DF2_zero_point_change_to_the_top_eV": -0.03, "rev-vdW-DF2_prefactor_over_the_top_at_300_°C_per_s": "9.1e+11", "log10_rate_constant_per_s": {"rev-vdW-DF2": [7.2, 8.0, 8.6], "r²SCAN+rVV10": [6.5, 7.5, 8.2], "optB88-vdW": [6.6, 7.6, 8.2], "RPBE": [4.1, 5.5, 6.5], "range": [3.1, 2.5, 2.1], "range_without_RPBE": [0.7, 0.5, 0.4]}}, "backward": {"rev-vdW-DF2_zero_point_change_to_the_top_eV": 0.0, "rev-vdW-DF2_prefactor_over_the_top_at_300_°C_per_s": "2.6e+12", "log10_rate_constant_per_s": {"rev-vdW-DF2": [-2.3, 0.3, 2.1], "r²SCAN+rVV10": [-4.2, -1.3, 0.8], "optB88-vdW": [-1.7, 0.8, 2.5], "RPBE": [-0.7, 1.6, 3.2], "range": [3.5, 2.9, 2.4], "range_without_RPBE": [2.5, 2.1, 1.7]}}, "from_the_gas": {"about": "Of an ideal gas that is trapped at every collision, and then either leaves or takes this step, on 15 sites a nm².", "collisions_per_site_and_s_at_10_Pa": [6500.0, 5900.0, 5500.0], "log10_chance_per_collision": {"rev-vdW-DF2": [-5.2, -4.9, -4.6], "r²SCAN+rVV10": [-5.0, -4.7, -4.5], "optB88-vdW": [-4.6, -4.4, -4.2], "RPBE": [-15.1, -13.0, -11.6], "range": [10.5, 8.6, 7.4], "range_without_RPBE": [0.6, 0.5, 0.4]}}}, "in_rev-vdW-DF2": {"apart": {"SiCl3F*": "no bond to the slab", "Cl*": "Cl to 1 Co and 1 Si", "SiCl2F*": "Si to 1 Co"}, "along_the_path": {"before": {"eV_against_the_top_on_the_structures_mesh": -0.41, "parting_Si2–Cl4_Å": 2.04, "bonded": "no bond to the slab"}, "top": {"eV_against_the_top_on_the_structures_mesh": 0.0, "parting_Si2–Cl4_Å": 2.14, "bonded": "Si to 1 Si; Cl to 1 Co (×2)"}, "after": {"eV_against_the_top_on_the_structures_mesh": -1.07, "parting_Si2–Cl4_Å": 3.74, "bonded": "Si to 1 Si; Cl to 1 Co; Cl to 1 Co and 1 Si"}}, "at_the_top": {"bonds_to_the_slab_Å": {"Si2–Si(s)": [2.92], "Cl3–Co(s)": [2.43], "Cl4–Co(s)": [2.43]}, "own_bonds_Å": {"F1–Si2": 1.6, "Si2–Cl3": 2.13, "Si2–Cl4": 2.14, "Si2–Cl5": 2.07}, "bader_charge_e": -0.2, "bader_charges_e": {"F1": -0.86, "Si2": 2.72, "Cl3": -0.68, "Cl4": -0.68, "Cl5": -0.71}, "work_function_eV": {"clean": 5.09, "with_it": 5.2}, "d_band_centre_of_the_bonded_atoms_when_clean_eV": -1.17, "largest_move_of_a_slab_atom_Å": 0.11, "wavenumbers_cm-1": "97i 40 45 57 77 80 151 161 206 227 240 339 469 491 845", "structure_Å": "F1 0.00 0.00 2.91; Si2 1.53 0.47 2.95; Cl3 2.01 2.50 2.52; Cl4 3.10 -0.92 2.52; Cl5 1.82 0.56 5.00; Si(s) 1.38 0.39 0.03; Co(s) 2.11 2.65 0.10; Co(s) 3.36 -0.92 0.11"}}, "notes": ["SiCl3F* is taken as it lands from the gas, with no full bond from its Si to the slab. A form with one may be much lower, and may be the one in which it lands on another face.", "In RPBE the reactant lies above the free molecule at this structure, so that method's rates here mean little."], "run_times": ["a search for a fragment's poses with the learned potential PET-MAD (95 atoms): 1,040 s on 16 vCPUs (Intel Xeon).", "a search for a step's saddles with the learned potential PET-MAD (95 atoms): 1,765 s on 16 vCPUs (AMD EPYC).", "rev-vdW-DF2 search for a saddle and its ends in our DFT code, with the learned potential PET-MAD choosing the steps, 2 runs (95 atoms): 576 to 1,813 s each on 16 vCPUs (AMD EPYC, Intel Xeon).", "rev-vdW-DF2 relaxation of a slab in our DFT code (90 atoms): 25 s on 16 vCPUs (AMD EPYC).", "rev-vdW-DF2 single point on a slab in our DFT code, with a search for lower electronic states, 3 runs (90 to 95 atoms): 54 to 509 s each on 16 vCPUs (AMD EPYC, Intel Xeon).", "r²SCAN+rVV10 single point on a slab in our DFT code, with a search for lower electronic states, 2 runs (90 to 95 atoms): 149 to 262 s each on 16 vCPUs (AMD EPYC, Intel Xeon).", "optB88-vdW single point on a slab in our DFT code, with a search for lower electronic states, 2 runs (90 to 95 atoms): 86 to 116 s each on 16 vCPUs (AMD EPYC, Intel Xeon).", "RPBE single point on a slab in our DFT code, with a search for lower electronic states, 2 runs (90 to 95 atoms): 43 to 65 s each on 16 vCPUs (AMD EPYC).", "searches for saddles and their ends with a learned potential, and not DFT (95 atoms): 15 s on one shared H100.", "rev-vdW-DF2 force constants of an adsorbate by finite differences in our DFT code (95 atoms): 441 s on 16 vCPUs (AMD EPYC)."]}